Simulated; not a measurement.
{"formula": "LaIr2Si2N", "space_group": "I4/mmm", "property": "plasma frequency and Fermi velocity", "method": {"name": "r²SCAN", "program": "The DFT code and BoltzTraP2 26.3.1", "known_error": "In our tests on 28 metals, its plasma frequencies missed the measured ones by 13% in the median and were mostly too high, most of all in the magnets Fe and FeSn, at 1.7 and 2.6 times the measured."}, "notes": ["BoltzTraP2 interpolated the bands from 525 irreducible k-points. The sums over the Fermi surface are at 300 K, without spin–orbit coupling. The plasma frequency is Drude's, unscreened. All electrons are taken to have one mean free path λ, which isn't calculated. Correlations that make electrons heavier are left out."], "structure": {"cell": {"a": 4.056, "c": 11.672}, "sites": [["La", "2a", 0, 0, 0], ["Ir", "4d", 0, 0.5, 0.25], ["Si", "4e", 0, 0, 0.3529], ["N", "2b", 0, 0, 0.5]], "relaxed_in": "r²SCAN", "starting_structure": "a calculated one, made by putting other elements into a structure from the Materials Project or the Crystallography Open Database and relaxing it with the learned potential PET-OMat"}, "values": {"plasma_frequency_eV": 4.15, "rms_fermi_velocity_1e5_m_per_s": 5.95, "resistivity_times_mean_free_path_1e-16_ohm_m2": 17.9, "lowest_plasma_frequency_eV": 3.94, "highest_plasma_frequency_eV": 4.52, "resistivity_times_mean_free_path_along_best_axis_1e-16_ohm_m2": 17.9, "resistivity_times_mean_free_path_along_worst_axis_1e-16_ohm_m2": 17.9}, "ground_state": {"method": "r²SCAN", "program": "dft", "energy_above_hull_meV_per_atom": 0, "magnetic_order": "none"}, "notes_on_the_results": {"notes": ["The plasma frequency is 3.94 eV in the ab plane and 4.52 along c, with a root mean square of 4.15. On their own k-mesh, these sums have 0.30 states per eV and atom at the Fermi level."]}, "run_times": {"this_property": ["r²SCAN single point with band energies, 4 runs (6 atoms, 512 k-points): from 13 s (bands at 87 k-points) to 20 s (bands at 320 k-points) on 4 vCPUs (AMD EPYC), summing to 64 s.", "r²SCAN single point with band energies (6 atoms, 512 k-points, bands at 525 k-points): 13 s on 16 vCPUs (AMD EPYC).", "BoltzTraP2, band interpolation and Boltzmann transport, 3 runs (6 atoms, 3 bands): from 5 s (87 irreducible k-points) to 11 s (525 irreducible k-points) on 4 vCPUs (Intel Xeon), summing to 21 s.", "Together these used 9.1 vCPU-minutes."]}}